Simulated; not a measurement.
{"formula": "BaFe2(P2O7)F2", "space_group": "Pmmn", "property": "magnetic ground state among collinear orders", "method": {"name": "r²SCAN+U (U = 2.5 eV on Fe)", "program": "dft", "known_error": "On oxides and halides with a U in our tests, it told rightly whether a magnet has a net moment or is an antiferromagnet in 158 of 184, missed measured ordered moments by 0.3 μB on average, and gave an order to 10 of 11 that really have none."}, "notes": ["The moments are spins alone, and a site's is that within a sphere whose radius is about 0.4 of its atom's shortest bond.", "A label such as O2 counts that element's sites, in the structure's order.", "In our tests on oxides, the gap in r²SCAN with a U missed measured ones by 0.5 eV on average, and was about as often too wide as too narrow."], "caution": "Some of these results are doubtful; see the notes after them.", "values": {"magnetic_order": "antiferromagnetic", "kind_of_order_is_decided_in_this_method": true, "net_moment_μB_per_formula_unit": 0.0, "site_moments_μB": {"Fe": [3.45, -3.45], "O2": [0.04, -0.04], "F": [0.04, -0.04]}, "list_of_orders": [{"order": "the ground state's order (spins opposed in none of the Fe–Fe pairs at 3.44 Å, all at 4.60 Å and all at 5.92 Å)", "energy_meV_per_magnetic_atom": -1.2}, {"order": "spins opposed in none of the Fe–Fe pairs at 3.44 Å, all at 4.60 Å and half at 5.92 Å", "energy_meV_per_magnetic_atom": -1.2}, {"order": "spins opposed in none of the Fe–Fe pairs at 3.44 Å, all at 4.60 Å and none at 5.92 Å", "energy_meV_per_magnetic_atom": -1.2}, {"order": "spins opposed in none of the Fe–Fe pairs at 3.44 Å, none at 4.60 Å and half at 5.92 Å", "energy_meV_per_magnetic_atom": -0.1}, {"order": "parallel spins", "energy_meV_per_magnetic_atom": 0}, {"order": "spins opposed in all of the Fe–Fe pairs at 3.44 Å, none at 4.60 Å and half at 5.92 Å", "energy_meV_per_magnetic_atom": 0.4}]}, "structure": {"origin_choice": 2, "cell": {"a": 6.889, "b": 11.847, "c": 4.596}, "sites": [["Ba", "2a", 0.25, 0.25, 0.3911], ["Fe", "4c", 0, 0, 0], ["P", "4e", 0.25, 0.6257, 0.5134], ["O", "2b", 0.25, 0.75, 0.3705], ["O", "4e", 0.25, 0.5476, 0.252], ["O", "8g", 0.0657, 0.6166, 0.6924], ["F", "4e", 0.25, 0.1135, 0.8688]], "relaxed_in": "r²SCAN+U (U = 2.5 eV on Fe)", "starting_structure": "a measured one from the Crystallography Open Database"}, "ground_state": {"method": "r²SCAN+U", "program": "dft", "energy_above_hull_meV_per_atom": 0}, "notes_on_the_results": {"notes": ["By their coarse meshes of k-points, the list's energies can be several meV off.", "Spins are parallel out to 3.44 Å, and opposed in all of the Fe–Fe pairs at 4.60 Å and in all at 5.74 Å.", "This is the lowest state found from 22 collinear starts. The list's distances and energies, per Fe, are from rougher runs with fewer k-points, on the structure relaxed from parallel spins. With the full k-points, and relaxed only where that promised a gain, this state lies 1.1 meV per Fe below parallel spins. Relaxing this order promised next to no gain, so its structure is the one to which the parallel start relaxed. The list leaves out further states, from −0.1 up.", "The electrons with a U may settle in several states, and this is the lowest that a search found in this cell."]}}